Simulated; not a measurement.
{"formula": "AgBiFe2O6(O2)", "space_group": "P1", "property": "surface energy and band edges", "of": {"face": "(0 1 2)", "terminations": ["O, with O at 0.18 Å and Fe at 0.62 Å beneath it as cut", "2 O, with O at 0.44 Å beneath it as cut"]}, "method": {"name": "r²SCAN on a slab, with HSE06 for the band edges that are marked so", "program": "dft"}, "notes": ["The slab's two sides differ, so its energy and stress are their means, and any pair of numbers is in the order of the terminations.", "The slab is bare and stoichiometric. A learned potential (PET-OMat) chose its cut and starting positions, from which r²SCAN relaxed it, with its middle held.", "The values leave out spin–orbit coupling.", "The remaining notes are on the crystal's structure and ground state.", "r²SCAN can choose the wrong magnetic order, or give one to a crystal that really has none."], "caution": "Some of these results are doubtful; see the notes after them.", "values": {"mean_surface_energy_J_per_m2": null, "ionisation_energy_eV": null, "electron_affinity_eV": null}, "structure": {"cell": {"a": 4.949, "b": 5.534, "c": 6.195, "alpha": 66.86, "beta": 77.48, "gamma": 86.31}, "sites": [["Ag", "1a", 0, 0, 0], ["Bi", "1a", 0.6567, 0.1891, 0.4503], ["Fe", "1a", 0.101, 0.6838, 0.5975], ["Fe", "1a", 0.5515, 0.5328, 0.8512], ["O", "1a", 0.0246, -0.0121, 0.3723], ["O", "1a", 0.2505, 0.6357, 0.1509], ["O", "1a", 0.2719, 0.3864, 0.7956], ["O", "1a", 0.3644, 0.6327, 0.3226], ["O", "1a", 0.3889, 0.837, 0.656], ["O", "1a", 0.6238, 0.2442, 0.095], ["O", "1a", 0.8383, 0.7452, 0.8366], ["O", "1a", 0.8449, 0.4851, 0.5931]], "relaxed_in": "r²SCAN", "starting_structure": "a calculated one from the Alexandria database", "slab": {"atoms": 72, "thickness_A": 17.9, "surface_cell": {"a": 4.95, "b": 10.34, "gamma": 93.5}}}, "ground_state": {"method": "r²SCAN", "program": "dft", "energy_above_hull_meV_per_atom": 91, "magnetic_order": "ferrimagnetic"}, "notes_on_the_results": {"notes": ["The slab, or the cell that it's set against, may not have kept the crystal's state of spins and orbitals. So its figures are unreliable, and none is given as a value.", "The cut breaks 3.9 Ag–O (2.30 to 2.31 Å), 3.9 Bi–O (2.14 to 2.45 Å) and 3.9 Fe–O (2.01 to 2.35 Å) bonds per nm², besides 2.0 Ag–O (2.93 Å) and 2.0 Bi–O (3.03 Å) contacts, for the two new faces together.", "In r²SCAN+U (U = 2.5 eV on Fe) the crystal has a gap of 0.27 eV. Here it's relaxed and cut without the U, which our slabs keep only for closed shells, or for magnets with a clear gap. The slab's d or f electrons may still have settled in other orbitals than the crystal's, which isn't checked directly.", "The remaining notes are on the crystal's structure and ground state.", "The crystal's relaxation moved far from the starting structure.", "Started from a learned potential's guess instead, DFT relaxes the crystal into another form, with space group P1 and 12.19 Å³ per atom, which is 6 meV per atom lower, and which the energy above the hull doesn't count.", "Without a U, the gap in r²SCAN of a compound with moments on an open d shell can be several times too narrow."], "on_the_method": {"known_error": "None applies, since it gives no value."}}, "run_times": {"this_property": ["The learned potential PET-OMat, first guess at the structure, which DFT may not use (12 atoms): 11 s on 4 vCPUs (Intel Xeon).", "The learned potential PET-OMat, screening and relaxations of candidate slabs, 5 runs (at most 96 atoms): from 92 s (1 face) to 5.9 min (13 faces) on 16 vCPUs, summing to 15 min.", "r²SCAN single point, 46 runs (spin-polarised): from 12 s (12 atoms, 200 k-points) to 45 min (120 atoms, 40 k-points, cell with vacuum) on 16 vCPUs, summing to 4.6 h.", "r²SCAN relaxation in a fixed cell, 14 runs (spin-polarised, cell with vacuum): from 2.1 min (36 atoms, 16 k-points, 14 steps) to 15 min (120 atoms, 8 k-points, 18 steps) on 16 vCPUs, summing to 86 min.", "r²SCAN relaxation in a fixed cell (120 atoms, 24 k-points, spin-polarised, cell with vacuum, 7 steps): 8.2 min on 32 vCPUs (AMD EPYC).", "r²SCAN single point with band energies, 6 runs (spin-polarised): from 12 s (12 atoms, 140 k-points, bands at 1 k-point) to 31 min (120 atoms, 40 k-points, bands at 17 k-points, cell with vacuum) on 16 vCPUs, summing to 58 min.", "r²SCAN single point with band energies (12 atoms, 48 k-points, bands at 1 k-point, spin-polarised): 28 s on 4 vCPUs (Intel Xeon).", "HSE06 single point with band energies (12 atoms, 48 k-points, bands at 6 k-points, spin-polarised): 29 s on 16 vCPUs (AMD EPYC).", "HSE06 single point, 4 runs (spin-polarised, cell with vacuum): from 2.9 min (36 atoms, 12 k-points) to 24 min (72 atoms, 6 k-points) on 16 vCPUs, summing to 41 min.", "Together these used 132 vCPU-hours.", "These runs were for 9 cuts of its faces together."]}}